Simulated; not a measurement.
{"pair": "As–Xe", "atomic_numbers": [33, 54], "series": ["Short-range repulsion between As and another atom", "Short-range repulsion between Xe and another atom"], "about": "The energy of two neutral atoms as they're pushed together, over that of the separate atoms in the same method. It sets how an ion scatters and slows in plasma etching, sputtering and implantation. Each value is that of the lowest electronic state found with the nuclei at rest. A real collision can be too fast to stay in that state, and can eject electrons, and in a solid the neighbours change the last few eV.", "method": "All-electron calculations in PySCF, spin-unrestricted, with scalar relativity (spin-free X2C), Gaussian nuclei, density fitting and no spin–orbit coupling. The basis is Dyall's uncontracted all-electron triple-zeta one, to which we added even-tempered diffuse functions, and d and f functions in its gaps. It has no counterpoise correction. Of the functionals, r²SCAN is the main one, and only ωB97M-V has a term for dispersion.", "search": "At each distance r²SCAN searched the spins and the numbers of filled σ, π, δ and φ orbitals, in the like double-zeta basis, with real orbitals and the symmetry C2v. It moved one electron at a time, tried the neighbouring distances' configurations and orbitals, and tried opposite spins on the two atoms. The other methods ranked up to twelve of its configurations within 2 eV of its lowest, in that basis. Its own lowest few and each of theirs were then run in the triple-zeta basis, where each method gives its lowest. They all start from r²SCAN's orbitals, so they can miss a state that it puts higher or lacks, as where Hartree–Fock would part the two spins further, or slide into another of the same symmetry. No solution's stability was tested, so one may be a saddle point, and too high. For each free atom, up to eight within 2 eV were run in every method. A d-block atom was also run from every high-spin filling of its s and d orbitals, and of their hybrids. Under about 100 eV, Hartree–Fock then made a like search of its own for the pair, and gives the lower of its two results. MP2 and CCSD(T) weren't run on that search's states.", "correlated_methods": "CCSD(T) is unrestricted MP2 in the triple-zeta basis, plus the difference between CCSD(T) and MP2 in the double-zeta one, without its highest empty orbitals. For the pair it's the lowest over the configurations that are lowest in r²SCAN, ωB97M-V or MP2. A run with an amplitude over 0.6 has broken down, and isn't counted, for the pair or for an atom. CCSD(T) also needs the same Hartree–Fock determinant in both bases. So under 100 eV it isn't given where a jump in the difference between their MP2 correlation energies suggests otherwise, as at about 0.2% of points. MP2 and CCSD(T) correlate the outer 33 of the 87 electrons, and are given only at distances where a gap still lies between those and the rest. In MP2 tests of four heavy pairs that freeze shallow shells, that raised the repulsion by up to 4% at 20 to 110 eV, and by up to 16% at a few eV.", "formulas": "ZBL, Kr–C and Molière aren't calculations of this pair. They're the general screened Coulomb formulas that simulators of sputtering and implantation use, with the last two on Firsov's screening length, as in SDTrimSP's manual (Mutzke et al., report IPP 2019-02).", "numerical_checks": "A sample of 89 pairs was searched again, about twice as widely. Atoms with open d shells are the hardest to search, and there is one such atom in 39 of those pairs, and two in 14. Of the sample's 1845 distances, the second search was over 0.05 eV lower at 5 (at worst by 0.08 eV, for Mg–La at 2.2 Å, or 4% of its energy of 2.11 eV), and the first at 4 (at worst by 0.12 eV, for Br–Zr at 2 Å, or 7.1% of its energy of -1.67 eV). At 24 test geometries of 12 pairs, a much finer grid, exact integrals on the same density, and dropping fewer nearly dependent functions each moved r²SCAN's repulsion by at most 0.004 eV, and at most 0.7%.", "lab_check": "This sort of pair hasn't been checked against measurements, which we have only for pairs of noble gases. Pairs of noble gases missed our check against 26 curves of 14 pairs, which were fitted to the scattering of fast beams between 1954 and 1974, and mostly come from one review (Leonas, Sov. Phys. Usp. 15, 266 (1973)). At the middles of those curves, from 0.4 to 78 eV, r²SCAN's closest approach is off by a mean 5.4% (the mark was 5%, the signed mean is +3.7% and the worst 13%), CCSD(T)'s by 5.4% and the ZBL formula's by 9.7%. In its changes between pairs, of a mean 0.61 Å, r²SCAN is off by 21% (the mark was a third), with the right sign in 219 of the 222 over 0.1 Å.", "free_atoms_in_r²SCAN": {"As": {"spin": 3, "highest_filled_level_eV": -6.31}, "Xe": {"spin": 0, "highest_filled_level_eV": -8.59}}, "energies_eV": [{"distance_Å": 0.3, "r²SCAN": 10473.1, "LDA": 10446.3, "PBE0": 10466.7, "ωB97M-V": 10472.8, "Hartree–Fock": 10486.1, "ZBL": 10868.3, "Kr–C": 10314.0, "Molière": 10956.6}, {"distance_Å": 0.35, "r²SCAN": 7115.7, "LDA": 7092.9, "PBE0": 7111.4, "ωB97M-V": 7116.4, "Hartree–Fock": 7131.4, "ZBL": 7278.8, "Kr–C": 6897.1, "Molière": 7665.8}, {"distance_Å": 0.4, "r²SCAN": 4973.8, "LDA": 4955.6, "PBE0": 4970.6, "ωB97M-V": 4975.1, "Hartree–Fock": 4988.0, "ZBL": 5045.6, "Kr–C": 4762.5, "Molière": 5530.7}, {"distance_Å": 0.45, "r²SCAN": 3502.1, "LDA": 3487.6, "PBE0": 3500.0, "ωB97M-V": 3503.4, "Hartree–Fock": 3514.0, "ZBL": 3595.3, "Kr–C": 3374.8, "Molière": 4078.5}, {"distance_Å": 0.5, "r²SCAN": 2545.3, "LDA": 2532.8, "PBE0": 2543.9, "ωB97M-V": 2546.8, "Hartree–Fock": 2557.2, "ZBL": 2619.9, "Kr–C": 2443.3, "Molière": 3056.4}, {"distance_Å": 0.6, "r²SCAN": 1449.5, "LDA": 1440.3, "PBE0": 1448.5, "ωB97M-V": 1451.6, "Hartree–Fock": 1459.4, "ZBL": 1465.9, "Kr–C": 1348.5, "Molière": 1775.8}, {"distance_Å": 0.7, "r²SCAN": 873.4, "LDA": 866.1, "PBE0": 872.9, "ωB97M-V": 875.2, "Hartree–Fock": 882.6, "ZBL": 864.4, "Kr–C": 784.6, "Molière": 1064.7}, {"distance_Å": 0.8, "r²SCAN": 533.0, "LDA": 527.0, "PBE0": 532.7, "ωB97M-V": 534.3, "Hartree–Fock": 541.0, "MP2": 534.3, "CCSD(T)": 535.4, "ZBL": 530.0, "Kr–C": 474.6, "Molière": 652.4}, {"distance_Å": 0.9, "r²SCAN": 331.6, "LDA": 326.9, "PBE0": 331.5, "ωB97M-V": 332.7, "Hartree–Fock": 337.6, "MP2": 332.0, "CCSD(T)": 332.9, "ZBL": 335.1, "Kr–C": 295.4, "Molière": 406.2}, {"distance_Å": 1.0, "r²SCAN": 214.4, "LDA": 210.6, "PBE0": 214.3, "ωB97M-V": 215.2, "Hartree–Fock": 219.2, "MP2": 214.4, "CCSD(T)": 215.1, "ZBL": 217.3, "Kr–C": 187.8, "Molière": 256.1}, {"distance_Å": 1.1, "r²SCAN": 143.6, "LDA": 140.5, "PBE0": 143.6, "ωB97M-V": 144.3, "Hartree–Fock": 147.8, "MP2": 143.5, "CCSD(T)": 144.2, "ZBL": 144.0, "Kr–C": 121.4, "Molière": 163.2}, {"distance_Å": 1.2, "r²SCAN": 98.47, "LDA": 95.71, "PBE0": 98.45, "ωB97M-V": 99.0, "Hartree–Fock": 102.3, "MP2": 98.29, "CCSD(T)": 98.96, "ZBL": 97.37, "Kr–C": 79.38, "Molière": 104.8}, {"distance_Å": 1.3, "r²SCAN": 68.25, "LDA": 65.8, "PBE0": 68.21, "ωB97M-V": 68.66, "Hartree–Fock": 71.79, "MP2": 68.09, "CCSD(T)": 68.7, "ZBL": 67.0, "Kr–C": 52.43, "Molière": 67.78}, {"distance_Å": 1.4, "r²SCAN": 47.42, "LDA": 45.26, "PBE0": 47.38, "ωB97M-V": 47.74, "Hartree–Fock": 50.66, "MP2": 47.32, "CCSD(T)": 47.86, "ZBL": 46.86, "Kr–C": 34.89, "Molière": 44.1}, {"distance_Å": 1.5, "r²SCAN": 32.92, "LDA": 31.01, "PBE0": 32.87, "ωB97M-V": 33.17, "Hartree–Fock": 35.85, "MP2": 32.89, "CCSD(T)": 33.34, "ZBL": 33.26, "Kr–C": 23.37, "Molière": 28.84}, {"distance_Å": 1.6, "r²SCAN": 22.81, "LDA": 21.14, "PBE0": 22.76, "ωB97M-V": 23.02, "Hartree–Fock": 25.46, "MP2": 22.86, "CCSD(T)": 23.22, "ZBL": 23.93, "Kr–C": 15.73, "Molière": 18.94}, {"distance_Å": 1.8, "r²SCAN": 10.96, "LDA": 9.646, "PBE0": 10.92, "ωB97M-V": 11.1, "Hartree–Fock": 13.16, "MP2": 11.14, "CCSD(T)": 11.36, "ZBL": 12.84, "Kr–C": 7.223, "Molière": 8.266}, {"distance_Å": 2.0, "r²SCAN": 5.393, "LDA": 4.318, "PBE0": 5.367, "ωB97M-V": 5.492, "Hartree–Fock": 7.268, "MP2": 5.659, "CCSD(T)": 5.767, "ZBL": 7.163, "Kr–C": 3.36, "Molière": 3.653}, {"distance_Å": 2.2, "r²SCAN": 2.879, "LDA": 1.957, "PBE0": 2.851, "ωB97M-V": 2.924, "Hartree–Fock": 4.496, "MP2": 3.188, "CCSD(T)": 3.21, "ZBL": 4.121, "Kr–C": 1.58, "Molière": 1.63}, {"distance_Å": 2.4, "r²SCAN": 1.826, "LDA": 1.013, "PBE0": 1.79, "ωB97M-V": 1.808, "Hartree–Fock": 3.215, "MP2": 2.146, "CCSD(T)": 2.099, "ZBL": 2.427, "Kr–C": 0.749, "Molière": 0.734}, {"distance_Å": 2.6, "r²SCAN": 1.447, "LDA": 0.734, "PBE0": 1.413, "ωB97M-V": 1.376, "Hartree–Fock": 2.285, "MP2": 1.603, "CCSD(T)": 1.663, "ZBL": 1.455, "Kr–C": 0.357, "Molière": 0.332}, {"distance_Å": 2.8, "r²SCAN": 0.804, "LDA": 0.416, "PBE0": 0.802, "ωB97M-V": 0.88, "Hartree–Fock": 1.398, "MP2": 0.892, "CCSD(T)": 0.954, "ZBL": 0.885, "Kr–C": 0.172, "Molière": 0.152}, {"distance_Å": 3.0, "r²SCAN": 0.439, "LDA": 0.135, "PBE0": 0.433, "ωB97M-V": 0.47, "Hartree–Fock": 0.848, "MP2": 0.478, "CCSD(T)": 0.526, "ZBL": 0.543, "Kr–C": 0.083, "Molière": 0.069}, {"distance_Å": 3.25, "r²SCAN": 0.196, "LDA": -0.02, "PBE0": 0.192, "ωB97M-V": 0.195, "Hartree–Fock": 0.449, "MP2": 0.202, "CCSD(T)": 0.235, "ZBL": 0.299, "Kr–C": 0.034, "Molière": 0.026}, {"distance_Å": 3.5, "r²SCAN": 0.079, "LDA": -0.07, "PBE0": 0.08, "ωB97M-V": 0.066, "Hartree–Fock": 0.234, "MP2": 0.071, "CCSD(T)": 0.094, "ZBL": 0.166, "Kr–C": 0.014, "Molière": 0.01}, {"distance_Å": 3.75, "r²SCAN": 0.025, "LDA": -0.075, "PBE0": 0.029, "ωB97M-V": 0.011, "Hartree–Fock": 0.121, "MP2": 0.012, "CCSD(T)": 0.028, "ZBL": 0.093, "Kr–C": 0.006, "Molière": 0.004}], "closest_approach": {"about": "The turning point of a head-on collision with that energy in the centre-of-mass frame, by interpolating each method's energies.", "values": [{"energy_eV": 1, "distance_Å": {"r²SCAN": 2.732, "LDA": 2.406, "PBE0": 2.729, "ωB97M-V": 2.75, "Hartree–Fock": 2.935, "MP2": 2.763, "CCSD(T)": 2.784, "ZBL": 2.75, "Kr–C": 2.322, "Molière": 2.322}, "formulas'_errors_in_%_of_r²SCAN's_distance": {"ZBL": 0.7, "Kr–C": -15.0, "Molière": -15.0}, "of_the_methods_but_Hartree–Fock": {"spread_in_%_of_r²SCAN's_distance": 13.8, "against_ZBL": "they disagree on the sign"}}, {"energy_eV": 3, "distance_Å": {"r²SCAN": 2.185, "LDA": 2.09, "PBE0": 2.181, "ωB97M-V": 2.191, "Hartree–Fock": 2.442, "MP2": 2.227, "CCSD(T)": 2.228, "ZBL": 2.319, "Kr–C": 2.03, "Molière": 2.049}, "formulas'_errors_in_%_of_r²SCAN's_distance": {"ZBL": 6.1, "Kr–C": -7.1, "Molière": -6.2}, "of_the_methods_but_Hartree–Fock": {"spread_in_%_of_r²SCAN's_distance": 6.3, "against_ZBL": "all stop the atoms closer together"}}, {"energy_eV": 10, "distance_Å": {"r²SCAN": 1.825, "LDA": 1.791, "PBE0": 1.824, "ωB97M-V": 1.829, "Hartree–Fock": 1.889, "MP2": 1.831, "CCSD(T)": 1.837, "ZBL": 1.884, "Kr–C": 1.716, "Molière": 1.754}, "formulas'_errors_in_%_of_r²SCAN's_distance": {"ZBL": 3.2, "Kr–C": -6.0, "Molière": -3.9}, "of_the_methods_but_Hartree–Fock": {"spread_in_%_of_r²SCAN's_distance": 2.5, "against_ZBL": "all stop the atoms closer together"}}, {"energy_eV": 30, "distance_Å": {"r²SCAN": 1.525, "LDA": 1.509, "PBE0": 1.525, "ωB97M-V": 1.528, "Hartree–Fock": 1.552, "MP2": 1.525, "CCSD(T)": 1.529, "ZBL": 1.531, "Kr–C": 1.438, "Molière": 1.491}, "formulas'_errors_in_%_of_r²SCAN's_distance": {"ZBL": 0.4, "Kr–C": -5.8, "Molière": -2.3}, "of_the_methods_but_Hartree–Fock": {"spread_in_%_of_r²SCAN's_distance": 1.3, "against_ZBL": "all stop the atoms closer together"}}, {"energy_eV": 100, "distance_Å": {"r²SCAN": 1.196, "LDA": 1.188, "PBE0": 1.196, "ωB97M-V": 1.197, "Hartree–Fock": 1.206, "MP2": 1.195, "CCSD(T)": 1.197, "ZBL": 1.193, "Kr–C": 1.145, "Molière": 1.211}, "formulas'_errors_in_%_of_r²SCAN's_distance": {"ZBL": -0.2, "Kr–C": -4.2, "Molière": 1.2}, "of_the_methods_but_Hartree–Fock": {"spread_in_%_of_r²SCAN's_distance": 0.7, "against_ZBL": "they disagree on the sign"}}, {"energy_eV": 300, "distance_Å": {"r²SCAN": 0.922, "LDA": 0.919, "PBE0": 0.922, "ωB97M-V": 0.923, "Hartree–Fock": 0.926, "MP2": 0.922, "CCSD(T)": 0.923, "ZBL": 0.925, "Kr–C": 0.897, "Molière": 0.965}, "formulas'_errors_in_%_of_r²SCAN's_distance": {"ZBL": 0.3, "Kr–C": -2.8, "Molière": 4.7}, "of_the_methods_but_Hartree–Fock": {"spread_in_%_of_r²SCAN's_distance": 0.4, "against_ZBL": "all stop the atoms closer together"}}, {"energy_eV": 1000, "distance_Å": {"r²SCAN": 0.673, "LDA": 0.671, "PBE0": 0.673, "ωB97M-V": 0.673, "Hartree–Fock": 0.675, "ZBL": 0.672, "Kr–C": 0.654, "Molière": 0.713}, "formulas'_errors_in_%_of_r²SCAN's_distance": {"ZBL": -0.2, "Kr–C": -2.8, "Molière": 5.9}, "of_the_methods_but_Hartree–Fock": {"spread_in_%_of_r²SCAN's_distance": 0.3, "against_ZBL": "they disagree on the sign"}}, {"energy_eV": 3000, "distance_Å": {"r²SCAN": 0.4737, "LDA": 0.473, "PBE0": 0.4736, "ωB97M-V": 0.4738, "Hartree–Fock": 0.4743, "ZBL": 0.4782, "Kr–C": 0.4679, "Molière": 0.503}, "formulas'_errors_in_%_of_r²SCAN's_distance": {"ZBL": 1.0, "Kr–C": -1.2, "Molière": 6.3}, "of_the_methods_but_Hartree–Fock": {"spread_in_%_of_r²SCAN's_distance": 0.2, "against_ZBL": "all stop the atoms closer together"}}]}, "momentum_transfer_cross_section": {"about": "The classical scattering integral of 1 − cos θ over the impact area, at that energy in the centre-of-mass frame, by our own quadrature. A calculated curve counts only where it's positive, so the pair's attraction is left out. The nuclear stopping is the energy that the moving atom loses to one at rest, integrated over the impact area, and so is that area times half its loss in a head-on collision. It's for the elements' mean masses, and leaves out electronic stopping.", "values": [{"energy_eV": 100, "area_Å²": {"r²SCAN": 5.24, "LDA": 5.17, "PBE0": 5.23, "ωB97M-V": 5.25, "Hartree–Fock": 5.33, "MP2": 5.22, "CCSD(T)": 5.24, "ZBL": 5.19, "Kr–C": 4.73, "Molière": 5.22}, "formulas'_errors_in_%_of_r²SCAN's_area": {"ZBL": -0.9, "Kr–C": -9.6, "Molière": -0.3}, "nuclear_stopping": {"As on Xe": {"energy_in_the_laboratory_eV": 157, "eV_Å²": {"r²SCAN": 380.0, "ZBL": 377.0}}, "Xe on As": {"energy_in_the_laboratory_eV": 275, "eV_Å²": {"r²SCAN": 667.0, "ZBL": 661.0}}}}, {"energy_eV": 300, "area_Å²": {"r²SCAN": 3.19, "LDA": 3.16, "PBE0": 3.19, "ωB97M-V": 3.19, "Hartree–Fock": 3.22, "MP2": 3.19, "CCSD(T)": 3.19, "ZBL": 3.19, "Kr–C": 2.99, "Molière": 3.42}, "formulas'_errors_in_%_of_r²SCAN's_area": {"ZBL": 0.1, "Kr–C": -6.3, "Molière": 7.2}, "nuclear_stopping": {"As on Xe": {"energy_in_the_laboratory_eV": 471, "eV_Å²": {"r²SCAN": 695.0, "ZBL": 695.0}}, "Xe on As": {"energy_in_the_laboratory_eV": 826, "eV_Å²": {"r²SCAN": 1220.0, "ZBL": 1220.0}}}}, {"energy_eV": 1000, "area_Å²": {"r²SCAN": 1.75, "LDA": 1.74, "PBE0": 1.75, "ωB97M-V": 1.75, "Hartree–Fock": 1.76, "ZBL": 1.74, "Kr–C": 1.65, "Molière": 1.95}, "formulas'_errors_in_%_of_r²SCAN's_area": {"ZBL": -0.3, "Kr–C": -5.6, "Molière": 11.6}, "nuclear_stopping": {"As on Xe": {"energy_in_the_laboratory_eV": 1571, "eV_Å²": {"r²SCAN": 1270.0, "ZBL": 1270.0}}, "Xe on As": {"energy_in_the_laboratory_eV": 2752, "eV_Å²": {"r²SCAN": 2230.0, "ZBL": 2220.0}}}}, {"energy_eV": 3000, "area_Å²": {"r²SCAN": 0.911, "LDA": 0.908, "PBE0": 0.911, "ωB97M-V": 0.912, "Hartree–Fock": 0.914, "ZBL": 0.921, "Kr–C": 0.879, "Molière": 1.04}, "formulas'_errors_in_%_of_r²SCAN's_area": {"ZBL": 1.1, "Kr–C": -3.5, "Molière": 13.7}, "nuclear_stopping": {"As on Xe": {"energy_in_the_laboratory_eV": 4712, "eV_Å²": {"r²SCAN": 1990.0, "ZBL": 2010.0}}, "Xe on As": {"energy_in_the_laboratory_eV": 8257, "eV_Å²": {"r²SCAN": 3480.0, "ZBL": 3520.0}}}}]}, "electronic_states": {"about": "In r²SCAN. The screening is the energy as a share of the bare nuclei's repulsion. The spin is the excess of electrons with one spin over those with the other, or 2S. Where S² is well over S(S + 1), the determinant mixes several spin states, and its spin needn't be the true ground state's. Other methods' spins are given where their lowest configuration's differs. A dipole is positive if the second atom's end is. The next configuration's energy is over the lowest's, and is given only where one that was run lies within 1 eV. It has to differ in its numbers of σ, π, δ or φ electrons, or of doubly filled orbitals.", "values": [{"distance_Å": 0.3, "screening": 0.122, "electrons": "32 σ, 37 π, 14 δ, 4 φ", "spin": 3, "S²": 3.76, "highest_filled_level_eV": -3.09, "dipole_D": -1.76, "next_configuration_eV": 0.96, "starts_tried": 19}, {"distance_Å": 0.35, "screening": 0.0971, "electrons": "32 σ, 36 π, 15 δ, 4 φ", "spin": 1, "S²": 0.75, "highest_filled_level_eV": -1.92, "dipole_D": 0.7, "spin_in_other_methods": {"Hartree–Fock": 3}, "next_configuration_eV": 0.36, "starts_tried": 17}, {"distance_Å": 0.4, "screening": 0.0775, "electrons": "33 σ, 36 π, 14 δ, 4 φ", "spin": 3, "S²": 3.75, "highest_filled_level_eV": -2.61, "dipole_D": -0.85, "next_configuration_eV": 0.86, "starts_tried": 23}, {"distance_Å": 0.45, "screening": 0.0614, "electrons": "34 σ, 36 π, 14 δ, 3 φ", "spin": 3, "S²": 3.75, "highest_filled_level_eV": -3.87, "dipole_D": -1.9, "next_configuration_eV": 0.97, "starts_tried": 27}, {"distance_Å": 0.5, "screening": 0.0496, "electrons": "34 σ, 36 π, 15 δ, 2 φ", "spin": 1, "S²": 1.75, "highest_filled_level_eV": -2.92, "dipole_D": -2.79, "spin_in_other_methods": {"LDA": 3, "PBE0": 3, "ωB97M-V": 3, "Hartree–Fock": 5}, "next_configuration_eV": 0.21, "starts_tried": 34}, {"distance_Å": 0.6, "screening": 0.0339, "electrons": "35 σ, 38 π, 14 δ", "spin": 5, "S²": 8.75, "highest_filled_level_eV": -3.77, "dipole_D": 0.94, "next_configuration_eV": 0.52, "starts_tried": 25}, {"distance_Å": 0.7, "screening": 0.0238, "electrons": "36 σ, 38 π, 13 δ", "spin": 3, "S²": 3.76, "highest_filled_level_eV": -3.27, "dipole_D": 0.05, "next_configuration_eV": 0.59, "starts_tried": 18}, {"distance_Å": 0.8, "screening": 0.0166, "electrons": "36 σ, 39 π, 12 δ", "spin": 1, "S²": 0.77, "highest_filled_level_eV": -2.87, "dipole_D": 0.2, "next_configuration_eV": 0.57, "starts_tried": 15}, {"distance_Å": 0.9, "screening": 0.0116, "electrons": "36 σ, 39 π, 12 δ", "spin": 1, "S²": 0.76, "highest_filled_level_eV": -2.97, "dipole_D": 0.95, "starts_tried": 14}, {"distance_Å": 1.0, "screening": 0.00836, "electrons": "36 σ, 39 π, 12 δ", "spin": 1, "S²": 0.76, "highest_filled_level_eV": -3.11, "dipole_D": 1.54, "starts_tried": 14}, {"distance_Å": 1.1, "screening": 0.00616, "electrons": "36 σ, 39 π, 12 δ", "spin": 1, "S²": 0.76, "highest_filled_level_eV": -3.24, "dipole_D": 1.9, "starts_tried": 14}, {"distance_Å": 1.2, "screening": 0.0046, "electrons": "36 σ, 39 π, 12 δ", "spin": 1, "S²": 0.76, "highest_filled_level_eV": -3.36, "dipole_D": 2.12, "starts_tried": 14}, {"distance_Å": 1.3, "screening": 0.00346, "electrons": "36 σ, 39 π, 12 δ", "spin": 1, "S²": 0.76, "highest_filled_level_eV": -3.45, "dipole_D": 2.33, "starts_tried": 10}, {"distance_Å": 1.4, "screening": 0.00259, "electrons": "36 σ, 39 π, 12 δ", "spin": 1, "S²": 0.76, "highest_filled_level_eV": -3.53, "dipole_D": 2.56, "starts_tried": 8}, {"distance_Å": 1.5, "screening": 0.00192, "electrons": "36 σ, 39 π, 12 δ", "spin": 1, "S²": 0.76, "highest_filled_level_eV": -3.6, "dipole_D": 2.79, "starts_tried": 8}, {"distance_Å": 1.6, "screening": 0.00142, "electrons": "36 σ, 39 π, 12 δ", "spin": 1, "S²": 0.76, "highest_filled_level_eV": -3.67, "dipole_D": 3.0, "starts_tried": 8}, {"distance_Å": 1.8, "screening": 0.000769, "electrons": "36 σ, 39 π, 12 δ", "spin": 1, "S²": 0.76, "highest_filled_level_eV": -3.78, "dipole_D": 3.3, "starts_tried": 7}, {"distance_Å": 2.0, "screening": 0.00042, "electrons": "36 σ, 39 π, 12 δ", "spin": 1, "S²": 0.76, "highest_filled_level_eV": -3.88, "dipole_D": 3.4, "starts_tried": 8}, {"distance_Å": 2.2, "screening": 0.000247, "electrons": "36 σ, 39 π, 12 δ", "spin": 1, "S²": 0.76, "highest_filled_level_eV": -3.95, "dipole_D": 3.36, "starts_tried": 9}, {"distance_Å": 2.4, "screening": 0.000171, "electrons": "36 σ, 39 π, 12 δ", "spin": 1, "S²": 0.76, "highest_filled_level_eV": -4.02, "dipole_D": 3.19, "next_configuration_eV": 0.74, "starts_tried": 9}, {"distance_Å": 2.6, "screening": 0.000147, "electrons": "37 σ, 38 π, 12 δ", "spin": 3, "S²": 3.75, "highest_filled_level_eV": -4.04, "dipole_D": 1.73, "spin_in_other_methods": {"LDA": 1, "PBE0": 1, "ωB97M-V": 1, "CCSD(T)": 1}, "next_configuration_eV": 0.01, "starts_tried": 10}, {"distance_Å": 2.8, "screening": 8.77e-05, "electrons": "37 σ, 38 π, 12 δ", "spin": 3, "S²": 3.75, "highest_filled_level_eV": -4.65, "dipole_D": 1.38, "next_configuration_eV": 0.6, "starts_tried": 11}, {"distance_Å": 3.0, "screening": 5.13e-05, "electrons": "37 σ, 38 π, 12 δ", "spin": 3, "S²": 3.75, "highest_filled_level_eV": -5.15, "dipole_D": 1.03, "starts_tried": 11}, {"distance_Å": 3.25, "screening": 2.49e-05, "electrons": "37 σ, 38 π, 12 δ", "spin": 3, "S²": 3.75, "highest_filled_level_eV": -5.6, "dipole_D": 0.66, "starts_tried": 11}, {"distance_Å": 3.5, "screening": 1.08e-05, "electrons": "37 σ, 38 π, 12 δ", "spin": 3, "S²": 3.75, "highest_filled_level_eV": -5.9, "dipole_D": 0.39, "starts_tried": 11}, {"distance_Å": 3.75, "screening": 3.7e-06, "electrons": "37 σ, 38 π, 12 δ", "spin": 3, "S²": 3.75, "highest_filled_level_eV": -6.09, "dipole_D": 0.22, "starts_tried": 11}]}, "convergence_with_the_basis": [{"distance_Å": 0.5, "r²SCAN_eV": {"double_zeta": 2578.6, "triple_zeta": 2545.3, "quadruple_zeta": 2537.8}, "triple_over_quadruple_in_%": 0.3}, {"distance_Å": 0.9, "r²SCAN_eV": {"double_zeta": 334.8, "triple_zeta": 331.6, "quadruple_zeta": 330.8}, "triple_over_quadruple_in_%": 0.3}, {"distance_Å": 1.5, "r²SCAN_eV": {"double_zeta": 33.17, "triple_zeta": 32.92, "quadruple_zeta": 32.8}, "triple_over_quadruple_in_%": 0.4}, {"distance_Å": 2.2, "r²SCAN_eV": {"double_zeta": 2.891, "triple_zeta": 2.879, "quadruple_zeta": 2.849}, "triple_over_quadruple_in_%": 1.1}], "against_VASP": {"about": "How close VASP's PAW files can come. These are other runs than those above: r²SCAN without spin and with Fermi smearing of 0.3 eV, for the pair and its atoms, so that both codes treat spin and occupations alike. The values are free energies. VASP had its PBE-made files, a cubic box of 11 Å and the stated cutoff. Its error is against PySCF with all electrons, and includes those of its frozen cores, its overlapping spheres, its cutoff and its box, and that of PySCF's basis. The box's reached 3.5% in tests with Cs, at 3 eV. VASP's error is given as a percentage only where the all-electron repulsion is over 3 eV. A null is a run that didn't converge or finish, as VASP's may not where its spheres overlap far.", "values": [{"distance_Å": 1.0, "all_electrons_eV": 213.0, "VASP_eV": {"As and Xe at 400 eV": 169.7, "As_d and Xe at 400 eV": 332.4, "As_sv_GW and Xe_sv_GW at 900 eV": 231.9}, "error_in_%": {"As and Xe at 400 eV": -20.4, "As_d and Xe at 400 eV": 56.1, "As_sv_GW and Xe_sv_GW at 900 eV": 8.9}}, {"distance_Å": 1.1, "all_electrons_eV": 142.2, "VASP_eV": {"As and Xe at 400 eV": 126.6, "As_d and Xe at 400 eV": 221.4, "As_sv_GW and Xe_sv_GW at 900 eV": 148.8}, "error_in_%": {"As and Xe at 400 eV": -11.0, "As_d and Xe at 400 eV": 55.6, "As_sv_GW and Xe_sv_GW at 900 eV": 4.6}}, {"distance_Å": 1.2, "all_electrons_eV": 97.09, "VASP_eV": {"As and Xe at 400 eV": 93.12, "As_d and Xe at 400 eV": 144.6, "As_sv_GW and Xe_sv_GW at 900 eV": 100.2}, "error_in_%": {"As and Xe at 400 eV": -4.1, "As_d and Xe at 400 eV": 48.9, "As_sv_GW and Xe_sv_GW at 900 eV": 3.2}}, {"distance_Å": 1.3, "all_electrons_eV": 66.86, "VASP_eV": {"As and Xe at 400 eV": 67.38, "As_d and Xe at 400 eV": 93.07, "As_sv_GW and Xe_sv_GW at 900 eV": 68.61}, "error_in_%": {"As and Xe at 400 eV": 0.8, "As_d and Xe at 400 eV": 39.2, "As_sv_GW and Xe_sv_GW at 900 eV": 2.6}}, {"distance_Å": 1.4, "all_electrons_eV": 46.04, "VASP_eV": {"As and Xe at 400 eV": 47.93, "As_d and Xe at 400 eV": 59.45, "As_sv_GW and Xe_sv_GW at 900 eV": 46.85}, "error_in_%": {"As and Xe at 400 eV": 4.1, "As_d and Xe at 400 eV": 29.1, "As_sv_GW and Xe_sv_GW at 900 eV": 1.8}}, {"distance_Å": 1.5, "all_electrons_eV": 31.53, "VASP_eV": {"As and Xe at 400 eV": 33.53, "As_d and Xe at 400 eV": 38.0, "As_sv_GW and Xe_sv_GW at 900 eV": 31.81}, "error_in_%": {"As and Xe at 400 eV": 6.3, "As_d and Xe at 400 eV": 20.5, "As_sv_GW and Xe_sv_GW at 900 eV": 0.9}}, {"distance_Å": 1.6, "all_electrons_eV": 21.43, "VASP_eV": {"As and Xe at 400 eV": 23.09, "As_d and Xe at 400 eV": 24.48, "As_sv_GW and Xe_sv_GW at 900 eV": 21.49}, "error_in_%": {"As and Xe at 400 eV": 7.7, "As_d and Xe at 400 eV": 14.3, "As_sv_GW and Xe_sv_GW at 900 eV": 0.3}}, {"distance_Å": 1.8, "all_electrons_eV": 9.603, "VASP_eV": {"As and Xe at 400 eV": 10.51, "As_d and Xe at 400 eV": 10.47, "As_sv_GW and Xe_sv_GW at 900 eV": 9.593}, "error_in_%": {"As and Xe at 400 eV": 9.5, "As_d and Xe at 400 eV": 9.1, "As_sv_GW and Xe_sv_GW at 900 eV": -0.1}}, {"distance_Å": 2.0, "all_electrons_eV": 4.073, "VASP_eV": {"As and Xe at 400 eV": 4.534, "As_d and Xe at 400 eV": 4.482, "As_sv_GW and Xe_sv_GW at 900 eV": 4.068}, "error_in_%": {"As and Xe at 400 eV": 11.3, "As_d and Xe at 400 eV": 10.0, "As_sv_GW and Xe_sv_GW at 900 eV": -0.1}}, {"distance_Å": 2.2, "all_electrons_eV": 1.592, "VASP_eV": {"As and Xe at 400 eV": 1.829, "As_d and Xe at 400 eV": 1.808, "As_sv_GW and Xe_sv_GW at 900 eV": 1.587}}]}, "run_times": ["a free atom's levels in PySCF, in r²SCAN and then Hartree–Fock, to choose its frozen core, 2 runs (1 atoms): 3 to 4 s each on 16 vCPUs (AMD EPYC, Intel Xeon).", "all-electron runs of a free atom in PySCF: a search of its configurations in r²SCAN, and then LDA, PBE0, ωB97M-V, Hartree–Fock, MP2 and CCSD(T), 2 runs (1 atoms): 27 to 33 s each on 16 vCPUs (AMD EPYC, Intel Xeon).", "all-electron runs of the pair at each distance in PySCF: a search of its configurations in r²SCAN, and then LDA, PBE0, ωB97M-V, Hartree–Fock, MP2 and CCSD(T) (2 atoms): 4,944 s on 32 vCPUs (AMD EPYC).", "a search of the pair's configurations, in all-electron Hartree–Fock in PySCF (2 atoms): 1,046 s on 16 vCPUs (AMD EPYC).", "all-electron r²SCAN single points without spin in PySCF, of the pair and its atoms (2 atoms): 100 s on 16 vCPUs (AMD EPYC)."]}